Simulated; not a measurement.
{"formula": "Nb6MoRh", "space_group": "Pm-3", "property": "Bader charges", "method": {"name": "r²SCAN, with Bader's analysis of the density", "program": "our DFT code", "known_error": "In our tests on over 100 crystals, our DFT code's and VASP's mean charges of an element differed by 0.01 e in the median, and by about 0.3 e at most, in perchlorates, where our DFT code's match a calculation with all the electrons."}, "notes": ["A Bader charge is not an oxidation state: in a salt it's usually smaller, and in an alloy it also counts how the atoms share the space.", "Our own script averages the atoms' charges, and gives any maximum of the density on a bond between two like atoms of a non-metal or metalloid to those atoms.", "Electrons between the atoms, as in an electride, count as an atom's unless the density has a maximum there."], "structure": {"cell": {"a": 5.179}, "sites": [["Nb", "6f", 0.2496, 0, 0.5], ["Mo", "1a", 0, 0, 0], ["Rh", "1b", 0.5, 0.5, 0.5]], "relaxed_in": "r²SCAN", "starting_structure": "a calculated one from the Alexandria database"}, "values": {"mean_charges_e": {"Nb": 0.47, "Mo": -1.05, "Rh": -1.79}, "mean_basin_volumes_Å3": {"Nb": 16.1, "Mo": 20.6, "Rh": 21.8}}, "ground_state": {"method": "r²SCAN", "program": "our DFT code", "energy_above_hull_meV_per_atom": 57, "magnetic_order": "none"}, "run_times": {"this_property": ["Our DFT code, r²SCAN single point with Bader charges (8 atoms, 686 k-points): 28 s on 4 vCPUs (Intel Xeon)."]}}